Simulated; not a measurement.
{"formula": "SnSO4", "space_group": "P-1", "property": "Seebeck coefficient against doping and temperature", "of": {"carriers": "electrons"}, "method": {"name": "Boltzmann equation at a constant relaxation time, on HSE06's bands with spin–orbit coupling, as our own script fitted them to its levels and r²SCAN's", "program": "The DFT code and BoltzTraP2 26.3.1", "known_error": "In our only tests with gaps over 1 eV in r²SCAN, on three oxides and TiCoSb, whose gaps reach 2.2 eV, it fell short of all 14 measured coefficients, typically by a third."}, "notes": ["BoltzTraP2 interpolated the bands from 451 k-points that symmetry leaves distinct, and misses further points near the edges by about 2 meV.", "Each mass is that of one parabolic band with as many electrons and the same conductivity or Seebeck coefficient.", "The values without an axis are for grains of all orientations side by side. In so low a symmetry the axes are the conductivity's principal ones, which are found anew at each doping and temperature.", "While one sign of carrier conducts, the coefficient depends on how the relaxation time changes with energy, and not on its length. The second set of values has scattering in proportion to the density of states, which in doped crystals missed measurements by more, nearly always falling short, and sometimes had the wrong sign.", "Doping only moves the Fermi level in the static crystal's bands, which is crude at 10²¹ per cm³. Phonon drag and polarons are left out, and whether the crystal can be so doped or so heated isn't calculated.", "The remaining notes are on the crystal's structure and ground state.", "The gap in r²SCAN+rVV10 is typically 20 to 30% too narrow, by our tests."], "caution": "Some of these results are doubtful; see the notes after them.", "structure": {"cell": {"a": 4.79, "b": 4.966, "c": 7.246, "alpha": 96.71, "beta": 100.67, "gamma": 88.03}, "sites": [["Sn", "2i", 0.2298, 0.6949, 0.6991], ["S", "2i", 0.257, 0.8122, 0.191], ["O", "2i", 0.0346, 0.1766, 0.7708], ["O", "2i", 0.2642, 0.6764, 0.9999], ["O", "2i", 0.359, 0.0962, 0.2096], ["O", "2i", 0.4431, 0.6576, 0.3305]], "relaxed_in": "r²SCAN+rVV10", "starting_structure": "a calculated one from the Materials Project"}, "values": {"net_doping_per_cm3": [1e+18, 1e+19, 1e+20, 1e+21], "seebeck_coefficient_microvolt_per_K": {"300 K": [-515, -319, -141, -54], "600 K": [-618, -421, -232, -98], "900 K": [-686, -488, -295, -132]}, "seebeck_coefficient_with_scattering_by_density_of_states_microvolt_per_K": {"300 K": [-457, -263, -90, -21], "600 K": [-546, -349, -160, -37], "900 K": [-604, -407, -214, -61]}, "seebeck_coefficient_by_axis_microvolt_per_K": {"best conducting": {"300 K": [-513, -316, -136, -54], "600 K": [-611, -413, -225, -100], "900 K": [-681, -484, -292, -138]}, "second": {"300 K": [-518, -322, -146, -51], "600 K": [-622, -425, -236, -92], "900 K": [-685, -487, -293, -123]}, "third": {"300 K": [-518, -322, -148, -57], "600 K": [-631, -434, -246, -102], "900 K": [-696, -498, -305, -134]}}, "conductivity_over_relaxation_time_1e18_per_ohm_m_s": {"300 K": [0.039, 0.39, 3.7, 26], "600 K": [0.034, 0.34, 3.2, 25], "900 K": [0.029, 0.29, 2.8, 23]}, "conductivity_over_relaxation_time_by_axis_1e18_per_ohm_m_s": {"best conducting": {"300 K": [0.06, 0.6, 5.7, 34], "600 K": [0.049, 0.49, 4.7, 34], "900 K": [0.041, 0.41, 4.0, 32]}, "second": {"300 K": [0.036, 0.36, 3.5, 26], "600 K": [0.032, 0.32, 3.1, 25], "900 K": [0.028, 0.28, 2.7, 22]}, "third": {"300 K": [0.021, 0.21, 2.1, 18], "600 K": [0.02, 0.2, 1.9, 17], "900 K": [0.018, 0.18, 1.8, 16]}}, "fermi_level_above_the_conduction_band_bottom_eV": {"300 K": [-0.09, -0.03, 0.05, 0.23], "600 K": [-0.24, -0.12, 0.01, 0.21], "900 K": [-0.42, -0.24, -0.06, 0.19]}, "conductivity_mass_in_electron_masses": {"300 K": [0.72, 0.72, 0.75, 1.1], "600 K": [0.83, 0.84, 0.87, 1.1], "900 K": [0.97, 0.97, 1.0, 1.2]}, "seebeck_mass_in_electron_masses": {"300 K": [1.2, 1.2, 1.2, 1.8], "600 K": [1.3, 1.3, 1.4, 1.7], "900 K": [1.5, 1.5, 1.5, 1.7]}, "highest_power_factor_over_relaxation_time_1e10_W_per_m_K2_s": {"300 K": 7.5, "600 K": 24, "900 K": 41}, "doping_at_that_power_factor_per_cm3": {"300 K": 1e+21, "600 K": 9e+20, "900 K": 9e+20}, "seebeck_coefficient_at_that_power_factor_microvolt_per_K": {"300 K": -54, "600 K": -103, "900 K": -139}, "with_a_coefficient_of_at_least_100_microvolt_per_K": {"highest_power_factor_over_relaxation_time_1e10_W_per_m_K2_s": {"300 K": 7.4}, "doping_at_that_power_factor_per_cm3": {"300 K": 1e+20}, "seebeck_coefficient_at_that_power_factor_microvolt_per_K": {"300 K": -138}}, "gap_of_these_bands_eV": 4.43}, "ground_state": {"method": "r²SCAN+rVV10", "program": "dft", "energy_above_hull_meV_per_atom": 72, "magnetic_order": "none"}, "notes_on_the_results": {"notes": ["The bands are r²SCAN's, corrected by a fit to HSE06's own levels at 57 k-points. Near the edges the fit misses a point that is left out of it by about 4 meV, on average.", "The bands have a gap of 4.43 eV, against a gap of 3.77 eV in r²SCAN with spin–orbit coupling.", "Within 0.3 eV of their bottom, the conduction bands have minima at a point near k = (0.01, −0.37, 0.43) (2 valleys), at the zone-boundary point k = (0.5, 0, −0.5) (one valley, 0.12 eV higher) and at the zone-boundary point k = (0, 0.5, −0.5) (one valley, 0.21 eV higher). Here k is in the reciprocal axes of the conventional cell. Valleys with a barrier of under 15 meV between them count as one.", "The highest power factor is sought among the dopings of 10¹⁷ to 10²¹ per cm³ that give the coefficient the carriers' own sign, and leave the Fermi level within 0.5 eV of the gap. At 300 K it is still rising at one of those limits. At 300 K its coefficient is under 100 μV/K in size, so the carriers' own conduction of heat would leave a poor thermoelectric.", "The remaining notes are on the crystal's structure and ground state.", "The crystal's relaxation began in space group P-1 with 24 atoms in the primitive cell, and ended within 0.03 Å of a smaller cell in that group.", "Another structure of this formula, a measured one (COD 2106908) in space group Pnma, lies 18 meV per atom below the crystal."]}, "run_times": {"this_property": ["r²SCAN single point (12 atoms, 60 k-points): 22 s on 4 vCPUs (Intel Xeon).", "r²SCAN single point (12 atoms, 240 k-points): 9 s on 16 vCPUs (AMD EPYC).", "r²SCAN single point with band energies (12 atoms, 60 k-points, bands at 226 k-points): 9 s on 16 vCPUs (AMD EPYC).", "r²SCAN single point with band energies, 2 runs (12 atoms, 60 k-points): 10 s (bands at 15 k-points) and 13 s (bands at 38 k-points) on 4 vCPUs (AMD EPYC).", "r²SCAN+SOC single point with band energies, 7 runs (12 atoms, 60 k-points): from 9 s (bands at 6 k-points) to 39 s (bands at 122 k-points) on 16 vCPUs (Intel Xeon), summing to 2.9 min.", "Gaussian-process model of a hybrid's correction to the bands, 3 runs: 1 s each on 4 vCPUs (AMD EPYC), summing to 3 s.", "HSE06+SOC single point with band energies, 2 runs (12 atoms, 24 k-points, light settings): 65 s (bands at 19 k-points) and 2.6 min (bands at 24 k-points) on 16 vCPUs (Intel Xeon).", "BoltzTraP2, band interpolation and Boltzmann transport (12 atoms, 5 bands, 451 irreducible k-points): 6 s on 4 vCPUs (AMD EPYC).", "BoltzTraP2, band interpolation and search for valleys (12 atoms, 5 bands, 451 irreducible k-points): 5 s on 4 vCPUs (AMD EPYC).", "Together these used 1.9 vCPU-hours."]}}